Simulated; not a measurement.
{"formula": "In0.375Ga0.625Se", "space_group": "P6_3/mmc", "property": "random alloy", "of": {"alloy": "In1-xGaxSe", "x": 0.625}, "method": {"name": "r²SCAN+rVV10 on a special quasirandom cell of 96 atoms, at 0 K and without the entropy of mixing; the gap is HSE06's without spin–orbit coupling, self-consistent on one k-point, plus what a dense mesh adds in the end members, and with degenerate band edges averaged", "program": "The DFT code, and icet 4.0 for the arrangement", "known_error": "In our tests on 150 semiconductors to which it gave 1 to 4 eV, HSE06 missed the measured gap by 0.3 eV on average, and was up to about 1 eV too narrow in ionic ones; in 15 alloys, mostly of tetrahedral semiconductors, its bowing was 0.2 eV off on average."}, "notes": ["The gap with spin–orbit coupling is HSE06's, less the 0.02 eV that the coupling takes from the end members' gaps in r²SCAN+rVV10, in proportion.", "The distances are means over each shared site's 4 nearest atoms.", "The formation energy is relative to α-Ga, fcc In and trigonal Se.", "Our list of phases has no other structure of this formula, so none was compared."], "structure": {"cell": {"a": 3.85, "c": 16.491}, "sites": [[{"In": 0.375, "Ga": 0.625}, "4f", "1/3", "2/3", 0.1722], ["Se", "4f", "1/3", "2/3", 0.5994]], "relaxed_in": "r²SCAN+rVV10", "starting_structure": "one between the relaxed InSe and GaSe, both begun in the structure of InSe, which is a calculated one from the Materials Project"}, "values": {"band_gap_eV": 1.56, "band_gap_with_spin_orbit_eV": 1.54, "gap_type": "direct", "valence_top_at": "Γ", "conduction_bottom_at": "Γ", "gaps_to_the_conduction_edge_at_other_points_eV": {"M": 1.74}, "bowing_at_this_x_eV": 0.3, "end_members_gaps_in_this_structure_eV": {"InSe": 1.2, "GaSe": 1.88}, "mixing_energy_meV_per_atom": 13.5, "interaction_parameter_eV_per_shared_site": 0.115, "formation_energy_eV_per_atom": -0.654, "density_g_per_cm3": 5.2, "volume_Å3_per_atom": 26.46, "volume_above_vegards_law_percent": 0.3, "mean_nearest_neighbour_distances_Å": {"In–In": 2.74, "In–Ga": 2.6, "In–Se": 2.63, "Ga–Ga": 2.46, "Ga–Se": 2.47}}, "ground_state": {"method": "r²SCAN+rVV10", "program": "dft", "energy_above_hull_meV_per_atom": 14}, "notes_on_the_results": {"notes": ["The structure is the supercell's average, in InSe's symmetry, and the atoms lie up to 0.25 Å from its sites. A learned potential took the relaxation's first steps, and DFT finished it."]}, "run_times": {"this_property": ["r²SCAN+rVV10 single point, 5 runs (8 atoms): from 8 s (72 k-points, spin-polarised) to 13 s (96 k-points) on 4 vCPUs, summing to 48 s.", "r²SCAN+rVV10 relaxation, 5 runs (8 atoms): from 10 s (72 k-points, 3 steps) to 24 s (243 k-points, 4 steps) on 4 vCPUs, summing to 79 s.", "r²SCAN+rVV10 relaxation, 2 runs: 9 s (8 atoms, 300 k-points, 5 steps) and 3.5 min (96 atoms, 2×2×2 k-mesh, 6 steps) on 16 vCPUs (AMD EPYC).", "r²SCAN+rVV10 single point with band energies, 6 runs (8 atoms): from 5 s (12 k-points, bands at 3 k-points) to 11 s (72 k-points, bands at 56 k-points) on 4 vCPUs, summing to 46 s.", "r²SCAN+rVV10 single point with band energies (96 atoms, 1 k-point, bands at 3 k-points): 42 s on 16 vCPUs (AMD EPYC).", "The learned potential PET-MAD, first guess at the structure, which DFT may not use (8 atoms): 13 s on 4 vCPUs (AMD EPYC).", "The learned potential PET-MAD, relaxations of the shaken end members, with the choice of their supercell (96 atoms): 41 s on 4 vCPUs (AMD EPYC).", "HSE06 single point with band energies, 4 runs (8 atoms, bands at 3 k-points): from 17 s (98 k-points) to 26 s (12 k-points) on 16 vCPUs (AMD EPYC), summing to 82 s.", "icet and the learned potential PET-MAD, search for a special quasirandom structure, and its relaxation to start DFT from (96 atoms): 46 s on 4 vCPUs (AMD EPYC).", "r²SCAN+rVV10+SOC single point with band energies, 2 runs (8 atoms, 12 k-points, bands at 3 k-points): 12 to 14 s each on 4 vCPUs (AMD EPYC).", "HSE06 single point with unfolded bands (96 atoms, 1 k-point, bands at 2 k-points): 29 min on 32 vCPUs (AMD EPYC).", "Together these used 17 vCPU-hours.", "Its runs, timed or not, include those on its pure end members."]}}